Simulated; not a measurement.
{"material": "AlN/Al₀.₅Ga₀.₅N on Al₀.₅Ga₀.₅N(10−10)", "family": "junctions of wurtzite nitrides and oxides", "design": {"substrate": "Al0.5Ga0.5N", "face": "10-10", "first": "AlN", "second": "Al0.5Ga0.5N"}, "junction": "AlN/Al₀.₅Ga₀.₅N on Al₀.₅Ga₀.₅N(10−10)", "substrate": "Al0.5Ga0.5N", "face": "10-10", "method": "VASP. Each layer is strained to the substrate's lattice and relaxed in r²SCAN+rVV10. Its band edges are HSE06's, plus the shift that spin–orbit coupling gives the valence edge in r²SCAN. A superlattice of the two, relaxed in r²SCAN, lines them up. An alloy's conduction edge is the centre of its lowest unfolded valley.", "check_against_measurements": {"summary": "Against ten measured wurtzite junctions, all with GaN or ZnO as one side, changes in the barrier for holes were worse than predicting none. That comes from ScAlN on GaN, which missed a second-hand value (Jin et al., 2020, as quoted by Lonergan et al., 2026) by 0.79 eV. Our DFT code gives the same barrier within 0.01, and the cause is unchecked. Scandium was left out of these rules after that was seen. The other nine missed by 0.07 on average, where their measured barriers average only 0.11 and none is over 0.25, so they miss the bar too. Of four barriers for electrons, two came out at about half the measured value, and one at over twice it. Larger barriers are unchecked, and the gaps weren't scored.", "properties": {"barrier for electrons": {"bar": "missed, with only four measured junctions against the six needed, which were 0.18 eV off on barriers that average 0.33", "least_change_taken_as_resolved": "0.35 eV"}, "barrier for holes": {"bar": "missed, with an error in a change of 0.25 eV, or 0.09 without one junction with scandium, where predicting no change has 0.17 and the bar is half of that", "least_change_taken_as_resolved": "0.35 eV"}}, "failed": {"barrier for holes, counting one junction with scandium, which was then left out of the family": "an error in a change of 0.25 eV, against a bar of 0.09 and 0.17 for predicting no change"}}, "limits": "The atoms are at rest and the interfaces abrupt. Each layer is taken as coherent and uniform, whether or not it could be grown so. This method's gaps are mostly too small, by up to about 0.3 eV in cubic III–V compounds, 0.5 in cubic II–VI ones and 0.9 in ZnO, so it can close a narrow gap that is really open. An alloy's small cell can split its top valence bands without any strain, which lifts its valence edge. The small cell also mixes the valleys, so the conduction edge can lie 0.3 eV above the cell's lowest level, and is then uncertain by about 0.1.", "definition": "A barrier is the step in energy that a carrier meets in passing from the first layer into the second, as the mean of the superlattice's two interfaces. For electrons it is the second layer's conduction edge less the first's, and for holes the first layer's valence edge less the second's.", "barriers_eV": {"HSE06": {"electrons": -0.678, "holes": -0.479}, "HSE06 with spin–orbit coupling": {"electrons": -0.678, "holes": -0.479}}, "alignment_as_calculated": "of type I, with both carriers in the second layer", "first_layer": {"material": "AlN", "cell": "four atoms", "unstrained_a_by_Vegards_law_A": 3.102, "mean_strain_in_plane_percent": 1.71, "strain_along_growth_axis_percent": -0.94, "mean_tensile_stress_in_plane_GPa": 7.2, "mean_bond_lengths_A": {"Al–N": 1.903}, "band_gap_eV": {"HSE06": 5.475, "HSE06 with spin–orbit coupling": 5.472}, "HSE06_valleys_above_conduction_edge_eV": {"Γ": [-0.0], "U": [0.78, 0.72, 0.78], "K": [0.84], "M": [1.65, 1.5, 1.65]}, "r2SCAN_splitting_of_top_two_valence_bands_eV": 0.026, "structure_before_relaxing": {"cell_A": [[5.076, 0.0, 0.0], [0.0, 3.142, 0.0], [0.0, -1.571, 2.659]], "symbols": ["Al", "N", "Al", "N"], "positions_A": [[1.269, -0.0, 1.773], [3.172, -0.0, 1.773], [3.807, 1.571, 0.886], [0.634, 1.571, 0.886]]}, "structure_after_relaxing": {"cell_A": [[5.076, 0.0, 0.0], [0.0, 3.142, 0.0], [0.0, -1.571, 2.661]], "symbols": ["Al", "N", "Al", "N"], "positions_A": [[1.261, 0.0, 1.771], [3.181, -0.0, 1.763], [3.799, 1.571, 0.89], [0.643, 1.571, 0.899]]}}, "second_layer": {"material": "Al0.5Ga0.5N", "cell": "one special quasirandom structure of 32 atoms", "unstrained_a_by_Vegards_law_A": 3.142, "mean_strain_in_plane_percent": 0.0, "strain_along_growth_axis_percent": -0.04, "mean_tensile_stress_in_plane_GPa": -0.3, "mean_bond_lengths_A": {"Al–N": 1.892, "Ga–N": 1.943}, "band_gap_eV": {"HSE06": 4.318, "HSE06 with spin–orbit coupling": 4.316}, "HSE06_valleys_above_conduction_edge_eV": {"Γ": [0.0], "U": [1.47, 1.48, 1.48], "K": [1.97], "M": [2.29, 2.3, 2.32]}, "r2SCAN_splitting_of_top_two_valence_bands_by_strain_and_the_cells_low_symmetry_eV": 0.025, "structure_before_relaxing": {"cell_A": [[10.152, 0.0, 0.0], [0.0, 6.284, 0.0], [0.0, -3.142, 5.442]], "symbols": ["Al", "N", "Al", "N", "Al", "N", "Al", "N", "Al", "N", "Ga", "N", "Ga", "N", "Al", "N", "Ga", "N", "Ga", "N", "Ga", "N", "Ga", "N", "Al", "N", "Ga", "N", "Ga", "N", "Al", "N"], "positions_A": [[1.269, -0.0, 1.814], [3.172, -0.0, 1.814], [3.807, 1.571, 0.907], [0.634, 1.571, 0.907], [1.269, -1.571, 4.535], [3.172, -1.571, 4.535], [3.807, -0.0, 3.628], [0.634, -0.0, 3.628], [1.269, 3.142, 1.814], [3.172, 3.142, 1.814], [3.807, 4.713, 0.907], [0.634, 4.713, 0.907], [1.269, 1.571, 4.535], [3.172, 1.571, 4.535], [3.807, 3.142, 3.628], [0.634, 3.142, 3.628], [6.345, -0.0, 1.814], [8.248, -0.0, 1.814], [8.883, 1.571, 0.907], [5.71, 1.571, 0.907], [6.345, -1.571, 4.535], [8.248, -1.571, 4.535], [8.883, -0.0, 3.628], [5.71, -0.0, 3.628], [6.345, 3.142, 1.814], [8.248, 3.142, 1.814], [8.883, 4.713, 0.907], [5.71, 4.713, 0.907], [6.345, 1.571, 4.535], [8.248, 1.571, 4.535], [8.883, 3.142, 3.628], [5.71, 3.142, 3.628]]}, "structure_after_relaxing": {"cell_A": [[10.152, 0.0, 0.0], [0.0, 6.284, 0.0], [0.0, -3.142, 5.44]], "symbols": ["Al", "N", "Al", "N", "Al", "N", "Al", "N", "Al", "N", "Ga", "N", "Ga", "N", "Al", "N", "Ga", "N", "Ga", "N", "Ga", "N", "Ga", "N", "Al", "N", "Ga", "N", "Ga", "N", "Al", "N"], "positions_A": [[1.279, 0.003, 1.812], [3.17, 0.033, 1.83], [3.769, 1.575, 0.907], [0.709, 1.573, 0.905], [1.277, -1.578, 4.531], [3.18, -1.577, 4.533], [3.77, -0.007, 3.626], [0.697, -0.037, 3.607], [1.27, 3.139, 1.82], [3.156, 3.107, 1.838], [3.79, 4.708, 0.914], [0.691, 4.712, 0.948], [1.271, 1.58, 4.528], [3.218, 1.576, 4.495], [3.785, 3.148, 3.621], [0.629, 3.181, 3.604], [6.316, 0.009, 1.815], [8.258, 0.005, 1.813], [8.899, 1.578, 0.908], [5.667, 1.61, 0.925], [6.317, -1.573, 4.535], [8.27, -1.606, 4.517], [8.899, -0.005, 3.628], [5.656, -0.002, 3.629], [6.323, 3.134, 1.819], [8.222, 3.135, 1.854], [8.884, 4.705, 0.913], [5.738, 4.677, 0.926], [6.327, 1.574, 4.524], [8.286, 1.604, 4.512], [8.884, 3.146, 3.619], [5.674, 3.145, 3.585]]}}, "superlattice_before_relaxing": {"cell_A": [[10.152, 0.0, 0.0], [0.0, 6.284, 0.0], [0.0, 0.0, 21.525]], "symbols": ["Al", "N", "Al", "N", "Al", "N", "Al", "N", "Al", "N", "Al", "N", "Al", "N", "Al", "N", "Al", "N", "Al", "N", "Al", "N", "Al", "N", "Al", "N", "Al", "N", "Al", "N", "Al", "N", "Al", "N", "Al", "N", "Al", "N", "Al", "N", "Al", "N", "Al", "N", "Al", "N", "Al", "N", "Al", "N", "Al", "N", "Al", "N", "Al", "N", "Al", "N", "Al", "N", "Al", "N", "Al", "N", "Al", "N", "Al", "N", "Al", "N", "Al", "N", "Al", "N", "Ga", "N", "Ga", "N", "Al", "N", "Ga", "N", "Ga", "N", "Ga", "N", "Ga", "N", "Al", "N", "Ga", "N", "Ga", "N", "Al", "N", "Al", "N", "Al", "N", "Al", "N", "Al", "N", "Al", "N", "Ga", "N", "Ga", "N", "Al", "N", "Ga", "N", "Ga", "N", "Ga", "N", "Ga", "N", "Al", "N", "Ga", "N", "Ga", "N", "Al", "N"], "positions_A": [[1.261, 0.0, 1.771], [3.181, 0.0, 1.763], [3.799, 1.571, 0.89], [0.643, 1.571, 0.899], [1.261, 4.713, 4.432], [3.181, 4.713, 4.424], [3.799, 0.0, 3.552], [0.643, -0.0, 3.56], [1.261, 3.142, 7.093], [3.181, 3.142, 7.085], [3.799, 4.713, 6.213], [0.643, 4.713, 6.221], [1.261, 1.571, 9.755], [3.181, 1.571, 9.746], [3.799, 3.142, 8.874], [0.643, 3.142, 8.882], [1.261, 3.142, 1.771], [3.181, 3.142, 1.763], [3.799, 4.713, 0.89], [0.643, 4.713, 0.899], [1.261, 1.571, 4.432], [3.181, 1.571, 4.424], [3.799, 3.142, 3.552], [0.643, 3.142, 3.56], [1.261, -0.0, 7.093], [3.181, -0.0, 7.085], [3.799, 1.571, 6.213], [0.643, 1.571, 6.221], [1.261, 4.713, 9.755], [3.181, 4.713, 9.746], [3.799, -0.0, 8.874], [0.643, -0.0, 8.882], [6.337, 0.0, 1.771], [8.257, 0.0, 1.763], [8.875, 1.571, 0.89], [5.719, 1.571, 0.899], [6.337, 4.713, 4.432], [8.257, 4.713, 4.424], [8.875, 0.0, 3.552], [5.719, -0.0, 3.56], [6.337, 3.142, 7.093], [8.257, 3.142, 7.085], [8.875, 4.713, 6.213], [5.719, 4.713, 6.221], [6.337, 1.571, 9.755], [8.257, 1.571, 9.746], [8.875, 3.142, 8.874], [5.719, 3.142, 8.882], [6.337, 3.142, 1.771], [8.257, 3.142, 1.763], [8.875, 4.713, 0.89], [5.719, 4.713, 0.899], [6.337, 1.571, 4.432], [8.257, 1.571, 4.424], [8.875, 3.142, 3.552], [5.719, 3.142, 3.56], [6.337, -0.0, 7.093], [8.257, -0.0, 7.085], [8.875, 1.571, 6.213], [5.719, 1.571, 6.221], [6.337, 4.713, 9.755], [8.257, 4.713, 9.746], [8.875, -0.0, 8.874], [5.719, -0.0, 8.882], [1.279, 0.003, 12.457], [3.17, 0.033, 12.475], [3.769, 1.575, 11.552], [0.709, 1.573, 11.55], [1.277, 4.706, 15.176], [3.18, 4.707, 15.178], [3.77, 6.277, 14.271], [0.697, 6.247, 14.252], [1.27, 3.139, 12.465], [3.156, 3.107, 12.483], [3.79, 4.708, 11.559], [0.691, 4.712, 11.593], [1.271, 1.58, 15.173], [3.218, 1.576, 15.14], [3.785, 3.148, 14.266], [0.629, 3.181, 14.249], [6.316, 0.009, 12.459], [8.258, 0.005, 12.458], [8.899, 1.578, 11.553], [5.667, 1.61, 11.57], [6.317, 4.711, 15.18], [8.27, 4.678, 15.162], [8.899, 6.279, 14.273], [5.656, 6.282, 14.274], [6.323, 3.134, 12.464], [8.222, 3.135, 12.499], [8.884, 4.705, 11.558], [5.738, 4.677, 11.571], [6.327, 1.574, 15.169], [8.286, 1.604, 15.156], [8.884, 3.146, 14.264], [5.674, 3.145, 14.23], [1.279, 3.145, 17.897], [3.17, 3.175, 17.915], [3.769, 4.717, 16.992], [0.709, 4.715, 16.99], [1.277, 1.564, 20.616], [3.18, 1.565, 20.618], [3.77, 3.135, 19.711], [0.697, 3.105, 19.693], [1.27, 6.281, 17.905], [3.156, 6.249, 17.923], [3.79, 1.566, 16.999], [0.691, 1.57, 17.033], [1.271, 4.722, 20.613], [3.218, 4.718, 20.58], [3.785, 0.006, 19.707], [0.629, 0.039, 19.689], [6.316, 3.151, 17.9], [8.258, 3.147, 17.898], [8.899, 4.72, 16.993], [5.667, 4.752, 17.01], [6.317, 1.569, 20.62], [8.27, 1.536, 20.602], [8.899, 3.137, 19.713], [5.656, 3.14, 19.714], [6.323, 6.276, 17.904], [8.222, 6.277, 17.939], [8.884, 1.563, 16.998], [5.738, 1.535, 17.012], [6.327, 4.716, 20.609], [8.286, 4.746, 20.597], [8.884, 0.004, 19.704], [5.674, 0.003, 19.67]]}, "superlattice_after_relaxing": {"cell_A": [[10.152, 0.0, 0.0], [0.0, 6.284, 0.0], [0.0, 0.0, 21.525]], "symbols": ["Al", "N", "Al", "N", "Al", "N", "Al", "N", "Al", "N", "Al", "N", "Al", "N", "Al", "N", "Al", "N", "Al", "N", "Al", "N", "Al", "N", "Al", "N", "Al", "N", "Al", "N", "Al", "N", "Al", "N", "Al", "N", "Al", "N", "Al", "N", "Al", "N", "Al", "N", "Al", "N", "Al", "N", "Al", "N", "Al", "N", "Al", "N", "Al", "N", "Al", "N", "Al", "N", "Al", "N", "Al", "N", "Al", "N", "Al", "N", "Al", "N", "Al", "N", "Al", "N", "Ga", "N", "Ga", "N", "Al", "N", "Ga", "N", "Ga", "N", "Ga", "N", "Ga", "N", "Al", "N", "Ga", "N", "Ga", "N", "Al", "N", "Al", "N", "Al", "N", "Al", "N", "Al", "N", "Al", "N", "Ga", "N", "Ga", "N", "Al", "N", "Ga", "N", "Ga", "N", "Ga", "N", "Ga", "N", "Al", "N", "Ga", "N", "Ga", "N", "Al", "N"], "positions_A": [[1.255, 0.005, 1.772], [3.168, -0.0, 1.758], [3.781, 1.569, 0.876], [0.647, 1.569, 0.876], [1.252, 4.713, 4.431], [3.172, 4.713, 4.422], [3.789, 0.0, 3.548], [0.635, 0.003, 3.56], [1.252, 3.141, 7.098], [3.171, 3.139, 7.084], [3.788, 4.713, 6.214], [0.636, 4.714, 6.223], [1.266, 1.573, 9.768], [3.181, 1.573, 9.764], [3.793, 3.137, 8.871], [0.634, 3.139, 8.89], [1.256, 3.137, 1.768], [3.17, 3.141, 1.755], [3.794, 4.714, 0.89], [0.626, 4.714, 0.929], [1.253, 1.571, 4.435], [3.172, 1.571, 4.421], [3.789, 3.141, 3.546], [0.635, 3.139, 3.558], [1.252, 0.002, 7.099], [3.172, 0.003, 7.087], [3.79, 1.571, 6.21], [0.635, 1.571, 6.223], [1.257, 4.712, 9.757], [3.162, 4.712, 9.711], [3.793, 0.006, 8.876], [0.635, 0.004, 8.893], [6.331, 0.003, 1.789], [8.249, 0.003, 1.769], [8.88, 1.565, 0.893], [5.693, 1.567, 0.937], [6.327, 4.713, 4.436], [8.249, 4.712, 4.421], [8.867, 0.001, 3.554], [5.709, 0.001, 3.571], [6.327, 3.142, 7.09], [8.249, 3.142, 7.075], [8.867, 4.714, 6.208], [5.709, 4.714, 6.223], [6.318, 1.578, 9.754], [8.234, 1.575, 9.712], [8.87, 3.14, 8.858], [5.707, 3.143, 8.873], [6.33, 3.139, 1.781], [8.25, 3.138, 1.757], [8.869, 4.718, 0.9], [5.704, 4.716, 0.943], [6.328, 1.571, 4.437], [8.249, 1.572, 4.422], [8.866, 3.141, 3.549], [5.71, 3.141, 3.567], [6.327, 0.001, 7.095], [8.249, 0.001, 7.078], [8.867, 1.571, 6.208], [5.71, 1.571, 6.222], [6.331, 4.708, 9.743], [8.244, 4.71, 9.706], [8.869, 0.003, 8.864], [5.71, 0.001, 8.886], [1.286, -0.001, 12.456], [3.182, 0.034, 12.479], [3.788, 1.578, 11.566], [0.706, 1.574, 11.573], [1.286, 4.706, 15.177], [3.189, 4.708, 15.179], [3.78, 6.277, 14.273], [0.707, 6.244, 14.251], [1.274, 3.145, 12.469], [3.166, 3.107, 12.49], [3.794, 4.706, 11.56], [0.711, 4.711, 11.564], [1.279, 1.579, 15.17], [3.228, 1.575, 15.142], [3.794, 3.149, 14.271], [0.637, 3.184, 14.251], [6.321, 0.005, 12.44], [8.267, 0.002, 12.451], [8.894, 1.584, 11.549], [5.693, 1.614, 11.533], [6.325, 4.71, 15.174], [8.279, 4.679, 15.165], [8.907, 6.278, 14.27], [5.667, 6.282, 14.261], [6.328, 3.137, 12.453], [8.229, 3.14, 12.505], [8.893, 4.701, 11.547], [5.752, 4.672, 11.529], [6.335, 1.575, 15.163], [8.296, 1.604, 15.159], [8.892, 3.147, 14.267], [5.682, 3.145, 14.222], [1.288, 3.146, 17.894], [3.18, 3.178, 17.917], [3.779, 4.717, 16.991], [0.717, 4.714, 16.988], [1.271, 1.561, 20.603], [3.179, 1.563, 20.601], [3.775, 3.14, 19.714], [0.706, 3.109, 19.685], [1.277, 6.279, 17.9], [3.164, 6.245, 17.922], [3.798, 1.565, 17.003], [0.701, 1.57, 17.031], [1.277, 4.722, 20.612], [3.238, 4.718, 20.613], [3.789, -0.0, 19.705], [0.635, 0.034, 19.679], [6.324, 3.151, 17.904], [8.267, 3.147, 17.912], [8.906, 4.719, 16.999], [5.677, 4.75, 17.008], [6.333, 1.561, 20.62], [8.292, 1.531, 20.634], [8.904, 3.14, 19.733], [5.667, 3.139, 19.724], [6.332, 6.275, 17.901], [8.23, 6.277, 17.946], [8.893, 1.564, 17.005], [5.747, 1.535, 17.009], [6.331, 4.722, 20.621], [8.298, 4.751, 20.635], [8.887, 0.001, 19.714], [5.681, 0.001, 19.666]]}, "run_times": ["r²SCAN+rVV10 relaxation of a strained layer in VASP, 2 runs (4 to 32 atoms): 64 to 853 s each on 16 vCPUs (AMD EPYC).", "r²SCAN and HSE06 levels of a strained layer in VASP, 2 runs (4 to 32 atoms): 68 to 1,471 s each on 16 vCPUs (AMD EPYC).", "r²SCAN levels of a strained layer, without and with spin–orbit coupling, in VASP, 2 runs (4 to 32 atoms): 25 to 758 s each on 16 vCPUs (AMD EPYC, Intel Xeon).", "r²SCAN relaxation of the superlattice in VASP (128 atoms): 523 s on 60 vCPUs (Intel Xeon)."]}